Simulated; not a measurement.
{"formula": "Ni4Al", "space_group": "I4/m", "property": "optical response and colour of a metal", "method": {"name": "r²SCAN", "program": "dft", "known_error": "In our tests on 21 metals, its reflectance near 633 nm missed the measured one by 4 percentage points in the median, but by 19 to 28 in copper, TiN and AuAl₂, and in an earlier test by 38 in VN."}, "notes": ["The spectrum is that of independent particles, without local fields or spin–orbit coupling. The free electrons' damping isn't calculated, but taken as 0.1 eV. The transitions between bands are smeared by 0.1 eV, and their lifetimes, which would smooth peaks and dips, are left out.", "A reflectance is a flat surface's at normal incidence, and the colour is that of its mirror reflection in daylight. They and ε are means over polarisations. The film is free-standing and has that mean ε, and the sunlight is AM1.5G. The sphere is far smaller than the wavelength, and a value for a range is a mean over photon energy.", "These are the figures of the magnetic order that is given, and can change much with that order. The plasma energy and colour can be far off if the moments are false.", "The lowest plasmon is taken as the first energy at which ε₁ rises through zero with an ε₂ under 2, or under 5 if that zero is sharp. The strongest peak of energy loss can lie far higher. Over 8 eV ε₁ often grazes zero, so the plasmon can be many eV wide, and another zero could have counted. Its energy hasn't been tested against measurement."], "caution": "The crystal's structure or ground state is in some doubt; see the notes after the results.", "structure": {"cell": {"a": 5.55, "c": 3.546}, "sites": [["Ni", "8h", 0.197, 0.3998, 0], ["Al", "2a", 0, 0, 0]], "relaxed_in": "r²SCAN", "starting_structure": "a calculated one from the Alexandria database"}, "values": {"unscreened_plasma_energy_of_free_electrons_eV": 5.02, "polarisation_of_plasmon_and_onset": "none, as they are those of the mean ε", "lowest_plasmon_eV": 13.03, "interband_onset_eV": null, "reflectance_percent": {"450 nm": 62, "550 nm": 64, "633 nm": 66, "650 nm": 66}, "permittivity_at_633_nm": {"ε1": -11, "ε2": 20}, "interband_ε2": {"0.5 eV": 71, "0.75 eV": 51, "1 eV": 40, "1.25 eV": 38, "1.5 eV": 30, "2 eV": 19, "3 eV": 9.0, "5 eV": 7.2}, "plasmonic_quality_−ε1/ε2_at_633_nm": 0.53, "colour_CIELAB": {"L*": 84, "a*": 0, "b*": 2, "C*": 2}, "sunlight_absorbed_by_an_opaque_piece_percent": 32, "daylight_through_a_10_nm_film_percent": 23, "width_of_hyperbolic_range_eV": 0.0, "absorption_of_a_small_sphere_in_water_um2_per_um3": {"400 to 700 nm": 18, "700 to 1350 nm": 3.9}, "mean_interband_ε2_from_800_to_2500_nm": 44}, "ground_state": {"method": "r²SCAN", "program": "dft", "energy_above_hull_meV_per_atom": 49, "magnetic_order": "ferromagnetic"}, "notes_on_the_results": {"notes": ["The free electrons' plasma energy is 5.02 eV (5.0 across c and 5.1 along c). The mean ε₁ first rises through zero at 4.26 eV, but with an ε₂ of 4.8 that is too damped to count as a plasmon. With such a loss a zero counts only if its width is under a fifth of its energy, and this one's width is 1.64 eV. The lowest zero that is sharp, or has little loss, is the plasmon at 13.03 eV.", "Up to 8 eV, the mean ε₂ of the transitions between bands has a local peak of 9.5 at 5.6 eV. It is already over 1 at 0.3 eV, the lowest energy that is looked at, so no onset is given. A clear window, in which it stays under 1 just above the plasmon, is looked for only where the plasmon lies under 5 eV.", "At 633 nm, depending on the polarisation, it reflects 64% across c and 68% along c, a contrast of 4 points.", "Between 0.5 and 5 eV, a small sphere of it in water absorbs with its most prominent peak at 3.92 eV, where its cross-section for each volume is 71 μm² per μm³ and ε is −1.9 + 4.9i. The sphere's plasmon needs ε₁ near −3.5 and a small ε₂.", "The remaining notes are on the crystal's structure and ground state.", "DFT often gives a metal weak moments that the real one lacks, so this one's may not be real."]}, "run_times": {"this_property": ["r²SCAN single point with independent-particle optics (5 atoms, 2,048 k-points, 39 empty bands, spin-polarised): 20 min on 4 vCPUs (AMD EPYC)."]}}